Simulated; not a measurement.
{"fragment": "CH3CNC", "formula": "C3H3N", "face": "Ru(0001)", "about": "Part of a network of reactions for the thermal atomic layer deposition of Ru on itself. The slab was cut from the crystal at rev-vdW-DF2's lattice (a = 2.711, c = 4.276 Å), and is 6.4 Å thick, with its lowest 50% of atoms held. In rev-vdW-DF2's tests of this slab with Cl, CO and an adatom, a finer k-mesh than the energies' moved an energy of adsorption by up to 0.01 eV (0.5%), a wider cell (where the site was the same) by 0.01 eV (0.6%), and more held layers by 0.07 eV (3.3%), where the percentages are of those energies' mean size.", "method": "Plane-wave PAW DFT. rev-vdW-DF2 made the structures and vibrations, from starts that learned potentials proposed, and r²SCAN+rVV10, optB88-vdW and RPBE are single points on those structures. optB88-vdW is close kin to rev-vdW-DF2, so their agreement shows little, and RPBE has no dispersion, so it binds large fragments too weakly. A star marks what is adsorbed. Each fragment is alone in its cell on a clean face, where a film that grows is crowded and rough. Energies are electronic, with no zero-point energy unless they say so. The slab is Ru64, with its lowest 32 atoms held, in a cell of 1.02 nm² by 25 Å, with a dipole correction. Its k-mesh is 2×2 shifted for structures and 3×3 shifted for energies, which are extrapolated from a Gaussian smearing of 0.2 eV. Each energy had a search for lower electronic states. rev-vdW-DF2's also tested for a magnet, and the other methods have spin only where it found one. Free molecules and solids were relaxed in rev-vdW-DF2 too, in cells and meshes of their own, and each method has one cutoff for them and the slab. Atoms count as bonded within 1.22 times the sum of their covalent radii plus 0.1 Å, and hollows of different stacking aren't told apart. Wavenumbers are with the slab held still, so by the reduced mass the stretch of a bond to one of its atoms is too low, by up to about half where that atom is much the lighter.", "search": "The learned potential PET-MAD relaxed 56 starts, which were made by docking it at random sites. It then tried 32 changes to the lowest. Another learned potential relaxed 96 more starts. DFT relaxed 4 of the proposed structures.", "known_errors": ["Against 9 binding energies of H, O and small molecules on Ru, Rh and Ir, derived from measurements, the mean absolute error was 0.33 eV (29% of the mean size) in rev-vdW-DF2, 0.49 (43%) in r²SCAN+rVV10, 0.33 (29%) in optB88-vdW and 0.29 (25%) in RPBE. In rev-vdW-DF2, all of them were too strong. RPBE's error is mostly that of NH₃ and two alkanes, which it binds too weakly or not at all. In rev-vdW-DF2, 7 differences between them of over 0.2 eV (0.61 on average) were 25% off, and 100% had the right sign. So rev-vdW-DF2 missed our pass mark (0.2 eV and 25%, with differences under 50% off and 85% right in sign). Trends between faces are barely tested. No measured case had a halogen, a precursor or a large ligand, or was on Mo or a compound.", "A random 75 early fragments were searched again, about three times as hard and from another seed. In rev-vdW-DF2 that found a state over 0.1 eV lower (3% of a mean formation energy) in 6 of them, by at most 0.8 eV. The larger ones among them had had about 50 to 65 starts on PET-MAD, where later ones have 112."], "first_starts_that_became_something_else_on_PET-MAD": {"CH3C(C)N*": 1}, "formation_energy_eV": {"reaction": "3 CH4(g) + NH3(g) → CH3CNC* + 6 H2(g)", "rev-vdW-DF2": 3.35, "r²SCAN+rVV10": 3.67, "optB88-vdW": 3.44, "RPBE": 4.81, "range": "1.46 eV, 38% of their mean size (0.32 eV without RPBE)", "signs": "agree"}, "in_rev-vdW-DF2": {"bonded": "C to 3 Ru; N to 1 Ru; C to 2 Ru", "bonds_to_the_slab_Å": {"C1–Ru(s)": [1.99, 2.02, 2.1], "N2–Ru(s)": [2.21], "C3–Ru(s)": [2.1, 2.23]}, "own_bonds_Å": {"C1–N2": 1.35, "N2–C3": 1.39, "C3–C4": 1.51, "C4–H5": 1.1, "C4–H6": 1.12, "C4–H7": 1.1}, "bader_charge_e": -0.8, "bader_charges_e": {"C1": -0.01, "N2": -1.02, "C3": 0.13, "C4": 0.0, "H5": 0.05, "H6": -0.01, "H7": 0.05}, "work_function_eV": {"clean": 5.3, "with_it": 5.01}, "d_band_centre_of_the_bonded_atoms_when_clean_eV": -1.46, "largest_move_of_a_slab_atom_Å": 0.13, "wavenumbers_cm-1": "98 159 200 263 283 383 397 464 510 576 867 962 1047 1134 1138 1328 1356 1420 2672 2941 3007", "poses_and_their_eV_above_it_on_the_structures_mesh": [["C to 3 Ru; N to 1 Ru; C to 2 Ru", 0.0], ["C to 3 Ru; N to 1 Ru; C to 2 Ru", 0.35], ["C to 3 Ru; C to 1 Ru", 0.44]], "structure_Å": "C1 0.00 0.00 1.24; N2 -0.28 1.02 2.09; C3 -1.31 1.88 1.73; C4 -1.49 3.03 2.68; H5 -0.62 3.13 3.36; H6 -1.64 4.02 2.17; H7 -2.41 2.89 3.27; Ru(s) -1.36 -0.80 0.03; Ru(s) 1.49 -0.75 0.10; Ru(s) 0.13 1.71 0.03; Ru(s) -2.60 1.61 0.10"}, "run_times": ["a search for a fragment's poses with the learned potential PET-MAD (71 atoms): 161 s on 16 vCPUs (AMD EPYC).", "relaxations with a learned potential, and not DFT (71 atoms): 13 s on one shared H100.", "rev-vdW-DF2 relaxation of a slab, 5 runs (64 to 71 atoms): 29 to 123 s each on 16 vCPUs (AMD EPYC).", "rev-vdW-DF2 single point on a slab, with a search for lower electronic states, 3 runs (64 to 71 atoms): 18 to 319 s each on 16 vCPUs (AMD EPYC).", "r²SCAN+rVV10 single point on a slab, with a search for lower electronic states, 2 runs (64 to 71 atoms): 115 to 153 s each on 16 vCPUs (AMD EPYC).", "optB88-vdW single point on a slab, with a search for lower electronic states, 2 runs (64 to 71 atoms): 35 to 46 s each on 16 vCPUs (AMD EPYC).", "RPBE single point on a slab, with a search for lower electronic states, 2 runs (64 to 71 atoms): 31 to 37 s each on 16 vCPUs (AMD EPYC).", "rev-vdW-DF2 force constants of an adsorbate by finite differences in the DFT code, 2 runs (71 atoms): 295 to 318 s each on 16 vCPUs (AMD EPYC)."]}